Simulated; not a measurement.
{"formula": "KSn2I8", "space_group": "C2/m", "property": "relaxed structure and formation energy", "method": {"name": "r²SCAN+rVV10", "program": "dft", "known_error": "On crystals of molecules or chains in our tests, it missed measured formation enthalpies by 0.07 eV per atom and volumes by 3% on average. Its competing phases and elements may have used any of our builds. Put on one zero, their energies agreed within 0.13 meV per atom in nine of ten, but about one magnetic run in fifty ended in another state."}, "notes": ["A learned potential took the relaxation's first steps, and DFT finished it. No distortion of lower symmetry was looked for, except any that an order of spins or orbitals brings, so the crystal may be unstable against one.", "The values with spin–orbit coupling rest on a further run, with no atom moved. All the others leave it out.", "The hull is built from a list of measured and predicted phases of these elements, in the same method. Most of those were relaxed by a learned potential and then loosely by DFT, which in a few left the potential's cell as it was.", "The states at the Fermi level are averaged over about 0.1 eV.", "A label such as I1 counts that element's sites, in the structure's order.", "The formation energy is relative to bcc K, grey Sn and solid I₂.", "Our list of phases has no other structure of this formula, so none was compared."], "caution": "Some of these results are doubtful; see the notes after them.", "structure": {"cell": {"a": 14.847, "b": 8.306, "c": 8.868, "beta": 108.3}, "sites": [["K", "2a", 0, 0, 0], ["Sn", "4i", 0.1951, 0, 0.6775], ["I", "4i", 0.1871, 0, 0.3613], ["I", "4i", 0.3886, 0, 0.844], ["I", "8j", 0.099, 0.2554, 0.7535]], "relaxed_in": "r²SCAN+rVV10", "before_relaxation": {"source": "a calculated one from the Alexandria database", "space_group": "C2/m", "cell": {"a": 15.534, "b": 11.654, "c": 7.634, "beta": 103.45}, "sites": [["K", "2a", 0, 0, 0], ["Sn", "4i", 0.2162, 0, 0.6936], ["I", "4i", 0.2117, 0, 0.3256], ["I", "4i", 0.3931, 0, 0.8907], ["I", "8j", 0.1207, 0.1899, 0.7694]]}}, "values": {"formation_energy_eV_per_atom": -0.565, "energy_above_hull_meV_per_atom": 92, "cohesive_energy_eV_per_atom": 2.34, "band_gap_eV": 0.0, "states_at_fermi_level_per_eV_per_atom": 0.41, "unenhanced_sommerfeld_coefficient_mJ_per_K2_per_mol_of_atoms": 0.96, "density_g_per_cm3": 4.13, "volume_Å3_per_atom": 47.19, "magnetic_order": "none", "formation_energy_with_spin_orbit_eV_per_atom": -0.558, "band_gap_with_spin_orbit_eV": 0.0, "states_at_fermi_level_with_spin_orbit_per_eV_per_atom": 0.42, "dimensions_of_bonding": 1, "is_polar": false, "nearest_neighbours_Å": {"Sn–I": 2.76, "K–I": 3.52}, "neighbours": {"K": "6 I (2 at 3.52 and 4 at 3.67 Å) [KI₆ octahedron, angles 71 to 109°]", "Sn": "4 I (2 at 2.76, 1 at 2.77 and 1 at 2.79 Å) [SnI₄ tetrahedron, angles 101 to 113°]", "I1": "1 Sn at 2.77 Å and 1 K at 3.52 Å", "I2": "1 Sn at 2.79 Å", "I3": "1 Sn at 2.76 Å and 1 K at 3.67 Å"}, "lowest_mixture_of_other_formulas": [{"formula": "SnI4", "space_group": "Pa-3", "share_of_atoms": 0.568, "formation_energy_eV_per_atom": -0.404, "structure_is_from": "the Materials Project"}, {"formula": "KSnI3", "space_group": "Pnma", "share_of_atoms": 0.227, "formation_energy_eV_per_atom": -0.997, "structure_is_from": "the Materials Project"}, {"formula": "K2SnI6", "space_group": "P2_1/c", "share_of_atoms": 0.204, "formation_energy_eV_per_atom": -0.985, "structure_is_by_analogy": true}], "energy_above_that_mixture_meV_per_atom": 92}, "notes_on_the_results": {"notes": ["The crystal's relaxation moved far from the starting structure.", "The strongest bonds, judged by their lengths, form chains, and the shortest contact between those is I–I at 3.59 Å.", "No lower state came from starting with parallel or opposed spins.", "Its Fermi level lies about 0.6 eV above a gap of about 1.1 eV, with 1 electron between them for every 11 atoms.", "In our runs, under 1% of the halogen-rich crystals that began from a measured structure were metals without moments. So the real crystal may distort, split its valences or take moments, and have a gap, though HSE06 seldom opened one in such a metal's own structure."]}, "run_times": {"relaxation_and_ground_state": ["The learned potential PET-MAD, first guess at the structure, which DFT may not use (11 atoms): 12 s on 4 vCPUs (AMD EPYC).", "r²SCAN+rVV10 single point, 4 runs (11 atoms): from 24 s (48 k-points, light settings) to 37 s (18 k-points, spin-polarised) on 4 vCPUs (Intel Xeon), summing to 1.9 min.", "r²SCAN+rVV10 single point, 7 runs (spin-polarised, light settings): from 15 s (11 atoms, 48 k-points) to 30 s (22 atoms, 25 k-points) on 16 vCPUs, summing to 2.5 min.", "r²SCAN+rVV10 relaxation, 4 runs (11 atoms): from 34 s (180 k-points, 2 steps) to 3.0 min (64 k-points, spin-polarised, 17 steps) on 16 vCPUs (Intel Xeon), summing to 6.6 min.", "r²SCAN+rVV10 single point with band energies (11 atoms, 96 k-points, bands at 149 k-points): 32 s on 16 vCPUs (Intel Xeon).", "r²SCAN+rVV10 single point with density of states (11 atoms, 48 k-points, 384-point k-mesh for the density of states): 32 s on 16 vCPUs (Intel Xeon).", "r²SCAN+rVV10+SOC single point with density of states (11 atoms, 48 k-points, 384-point k-mesh for the density of states): 66 s on 16 vCPUs (Intel Xeon).", "Together these used 3.1 vCPU-hours."]}}